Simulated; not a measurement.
{"formula": "ZrCoNi", "space_group": "Imma", "property": "Bader charges", "method": {"name": "r²SCAN, with Bader's analysis of the density", "program": "our DFT code", "known_error": "In our tests on over 100 crystals, our DFT code's and VASP's mean charges of an element differed by 0.01 e in the median, and by about 0.3 e at most, in perchlorates, where our DFT code's match a calculation with all the electrons."}, "notes": ["A Bader charge is not an oxidation state: in a salt it's usually smaller, and in an alloy it also counts how the atoms share the space.", "Our own script averages the atoms' charges, and gives any maximum of the density on a bond between two like atoms of a non-metal or metalloid to those atoms.", "Electrons between the atoms, as in an electride, count as an atom's unless the density has a maximum there.", "The remaining notes are on the crystal's structure and ground state.", "r²SCAN puts the magnetic metals Cr, Fe and Co too low in energy beside many of their compounds, so one that has been made can seem unstable, most of all where that element is among its competing phases.", "r²SCAN can give a metal moments that are too large, or that the real one lacks, and can choose the wrong order."], "caution": "The crystal's structure or ground state is in some doubt; see the notes after the results.", "structure": {"cell": {"a": 4.911, "b": 4.805, "c": 7.03}, "sites": [["Zr", "4e", 0, 0.25, 0.6282], ["Co", "4a", 0, 0, 0], ["Ni", "4c", 0.25, 0.25, 0.25]], "relaxed_in": "r²SCAN", "starting_structure": "a calculated one from the Materials Project"}, "values": {"mean_charges_e": {"Zr": 1.41, "Co": -0.63, "Ni": -0.78}, "mean_basin_volumes_Å3": {"Zr": 13.8, "Co": 13.8, "Ni": 13.9}}, "ground_state": {"method": "r²SCAN", "program": "our DFT code", "energy_above_hull_meV_per_atom": 61, "magnetic_order": "antiferromagnetic"}, "notes_on_the_results": {"notes": ["The remaining notes are on the crystal's structure and ground state.", "In its magnetic order, a distortion strains the crystal by up to 0.2% and shifts atoms by up to 0.02 Å, which is averaged out in the structure that is given."]}, "run_times": {"this_property": ["Our DFT code, r²SCAN single point with Bader charges (12 atoms, 576 k-points, spin-polarised): 66 s on 16 vCPUs (AMD EPYC)."]}}